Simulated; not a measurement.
{"formula": "GeSi3O8", "space_group": "P3_221", "property": "point defect", "of": {"defect": "Sb on Ge's site"}, "method": {"name": "r²SCAN supercell at one k-point, searched from several starting structures in PBEsol, relaxed in VASP, given its energies by single points in our DFT code, corrected for its size, and set against HSE06's band edges", "program": "VASP 6.6.1 for the supercells' structures, with our DFT code for their energies, our DFT code for the band edges and the permittivity, and pydefect 0.10.1 for the correction", "known_error": "Twenty donors' levels were 0.15 eV from measured ones on average, but the seven deeper than 0.1 eV were 0.4 off and the worst 1.4; formation energies were 0.5 eV off for Schottky and Frenkel pairs, nearly all in halides, and a like calculation of neutral oxygen vacancies was 0.8 eV off. All those tests but the oxygen vacancies' had VASP's energies for the supercells, and not our DFT code's. The cells weren't relaxed again in our DFT code, which would usually change the energies only slightly. A capture's relaxation and emission peak are more sensitive to that."}, "notes": ["Charges from +1 to −1 were calculated, in a supercell of 72 atoms whose images lie 9.9 Å apart. There, at one mean-value k-point, away from Γ, VASP relaxed eight defect structures with PBEsol, and then, with r²SCAN, the best at each charge that the defect held. A relaxation stops, often at its first step in the second functional, once it is predicted to gain under 4 meV more in the first or 8 meV in the second, and that gain is counted. One that runs out of steps may have up to 50 meV left. The size correction (after Kumagai and Oba) uses a static permittivity of 4.7 to 5.0 by axis.", "The remaining notes are on the crystal's structure and ground state.", "The gap in r²SCAN is typically 20 to 30% too narrow, by our tests."], "caution": "Some of these results are doubtful; see the notes after them.", "structure": {"cell": {"a": 9.877, "c": 5.465}, "sites": [["Ge", "3a", 0.2359, 0, "2/3"], ["Si", "3a", 0.7296, 0, "2/3"], ["Si", "6c", 0.232, 0.5026, 0.6811], ["O", "6c", 0.0582, 0.8527, 0.5585], ["O", "6c", 0.0658, 0.3701, 0.5717], ["O", "6c", 0.1408, 0.7072, 0.2306], ["O", "6c", 0.2095, 0.6407, 0.7957]], "relaxed_in": "r²SCAN", "starting_structure": "an ordered model of a disordered alloy, made by putting other elements into a structure from the Materials Project or the Crystallography Open Database and relaxing it with the learned potential PET-OMat"}, "values": {"host_band_gap_eV": 6.97, "stable_charges": [1, 0, -1], "transition_levels": [{"charges": "+1/0", "above_valence_band_eV": 3.67, "below_conduction_band_eV": 3.3}, {"charges": "0/-1", "above_valence_band_eV": 4.43, "below_conduction_band_eV": 2.54}], "formation_energy_with_fermi_level_at_valence_band_top_eV": {"+1": -1.56, "0": 2.12, "-1": 6.55}, "formation_energy_with_fermi_level_in_mid_gap_eV": 1.93, "growth_for_these_energies": {"favours_the_defect": "most", "chemical_potentials_from_elements_at_0_K_eV": {"Sb": -2.3, "Ge": -3.25}, "in_equilibrium_with": ["the phases into which the crystal would decompose, in its place", "solid SiO₂ from the Materials Project", "solid SbO₂ from the Materials Project"]}, "unpaired_electrons": {"+1": 0, "0": 1, "-1": 0}, "capture_of_a_carrier": {"charge_before": 0, "captures": "hole", "zero_phonon_line_eV": 3.67, "relaxation_energy_eV": 1.7, "mean_phonon_energy_meV": 68, "huang_rhys_factor": null, "classical_barrier_to_nonradiative_capture_eV": 0.57, "emission_peak_if_radiative_eV": 1.97, "emission_width_at_300_K_eV": 0.86}}, "ground_state": {"method": "r²SCAN", "program": "our DFT code", "energy_above_hull_meV_per_atom": 22, "magnetic_order": "none"}, "notes_on_the_results": {"notes": ["Aligned by the mean electrostatic potential, HSE06's valence-band top lies 0.87 eV below r²SCAN's, and its conduction-band bottom 0.35 eV above r²SCAN's, whose gap is 5.75 eV with the supercell's settings. Unless it is said below, a deep level stays put while those edges move, so its depth changes by that edge's shift.", "The formation energies and levels are from single points in our DFT code with r²SCAN, at the same k-point, on the structures that VASP relaxed: the perfect cell's and the defect's at charges of +1, 0 and −1. The elements' energies are our DFT code's too, as the chemical potentials are. The structures, the spins, the orbitals that decide which states count and the relaxation that follows a capture are VASP's. So are r²SCAN's own gap and band edges above, and the energy by which the perfect crystal traps a carrier, which therefore compares only roughly with the energies here.", "At a charge of +1, it has 4 O at 1.87 Å, where Ge had 4 O at 1.73 Å. At a charge of 0, with one unpaired electron and 85% of the atoms' spin on one Sb and two O, it has 4 O at 1.92 to 2.02 Å, where Ge had 4 O at 1.73 Å, and lies 0.3 Å off the site. At a charge of −1, it has 4 O at 1.98 to 2.16 Å, where Ge had 4 O at 1.73 Å, and lies 0.5 Å off the site, and one O atom has moved 1.1 Å away from the defect's site.", "These energies put the crystal 22 meV per atom above its competing phases of other formulas, which is within the functional's error, so it is taken as level with them, which narrows the chemical potentials' range or fixes them.", "At a charge of 0 the defect can capture a hole from the valence-band top, which frees 3.67 eV. The atoms then move, by 5.3 amu^½ Å in mass-weighted distance, and give 1.70 eV to phonons, so the emission peaks at 1.97 eV. Of that relaxation, 0.35 eV is the correction for the cell's size, mostly for the ions' polarisation beyond it. The motion and its forces are only those within the cell. By the forces that set off that motion, the phonons' mean energy is 68 meV, and so the Huang–Rhys factor is 25. That makes the band 0.80 eV wide at half its height in the cold, and 0.86 eV at 300 K. The two states' parabolas cross 0.57 eV up, which is the classical barrier to capture without light. Any error in HSE06's gap passes into these energies. Stiff modes rule the phonons' mean energy, and far softer ones the atoms' motion, so that Huang–Rhys factor can't be trusted. The hole is taken from its band's edge, though by this method it first traps itself in this crystal, by 0.75 eV, which would lower the zero-phonon line by as much. In our tests in GaN, this method's emission peaks were 0.15 to 0.9 eV too low.", "O₂ is taken as no richer than at 1000 K and 1 bar, and all else is at 0 K. With the Fermi level less than 1.56 eV above the valence-band top, or less than 0.42 eV below the conduction-band bottom, its energy is below zero, so it would form until it had pushed the Fermi level back.", "Only the nearest neighbours are listed, so longer bonds may be left out. HSE06 often makes so wide a gap too narrow, by a few tenths of an eV or, in the widest, by over 2 eV, so levels may lie further from one edge or both than is given, and one just inside the true gap may be missed. The edges' error also passes into the formation energies of charged states, and of those with a shallow or localised carrier."]}, "run_times": {"this_property": ["Our DFT code, r²SCAN single point, 5 runs: from 14 s (72 atoms, 1 k-point) to 51 s (72 atoms, 1 k-point, spin-polarised) on 4 vCPUs, summing to 2.1 min.", "Our DFT code, HSE06 single point with band energies (36 atoms, 16 k-points, bands at 1 k-point): 73 s on 16 vCPUs (AMD EPYC).", "Our DFT code, r²SCAN single point with band energies (36 atoms, 45 k-points, bands at 4 k-points): 38 s on 4 vCPUs (AMD EPYC).", "Our DFT code, r²SCAN DFPT Γ-point phonons, permittivity and Born charges with their ground state (36 atoms, 36 k-points, 36-point k-mesh for the density and further k-points of its own for the field's response): 1.9 min on 16 vCPUs (AMD EPYC).", "pydefect, finite-size charge corrections, 9 runs: 2 to 3 s each on 4 vCPUs (AMD EPYC), summing to 26 s.", "Its runs, timed or not, include those on the perfect crystal, and any on an element, but not those behind its hull of competing phases."]}}